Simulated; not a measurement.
{"property": "formation energy and charge levels of a defect in a 2D semiconductor or insulator", "host": "monolayer WS₂ (2H)", "formula": "WS2", "defect": "Ti on a site of W beside a vacancy on a site of S", "symbol": "Ti_W–v_S", "series": ["Atoms on a site of W, beside a vacancy on a site of S, in monolayer WS₂, with what is put in changing", "Monolayers with Ti on the site of a cation beside a vacancy on the site of an anion, with the host changing"], "method": "Plane-wave PAW DFT in our DFT code, on a free-standing monolayer that repeats only in its plane, with no symmetry and no vibrations. r²SCAN+rVV10 made 66 rough relaxations in a cell of 48 sites at one k-point, from different sites, remade bonds, random moves and net spins, and from the lowest neutral shapes among 120 relaxations in the learned potential PET-MAD and in another. r²SCAN+rVV10 relaxed the lowest few at each charge in the main cell of 108 sites at Γ, and HSE06, which has no dispersion here, relaxed the lowest few of those, and each charge's shape at the next. r²SCAN+rVV10 also tried HSE06's lowest. rev-vdW-DF2 relaxed only r²SCAN+rVV10's lowest, or failing that HSE06's. Each of these three functionals has its own lattice, which is held. Forces were brought under 0.025 eV/Å. The charges from −2 to +2 were tried. The screened hybrid is a single point on HSE06's structure. It is r²SCAN with a share of exact exchange that follows the sheet's calculated screening, from 7% at short range to 100% at long range. Spin–orbit coupling is only in the values that name it, which are single points with any moment along the normal. Each listed charge's lowest state in the main cell was tested by our DFT code's search for lower electronic states. A charged cell is corrected to a lone defect by our own form of the dielectric-slab correction (after Komsa and others, Phys. Rev. X 4, 031044), with r²SCAN+rVV10's static polarisabilities and the far atoms' potentials.", "lab_check_and_known_error": "This kind missed its lab check for levels, sites and ionisation energies, and passed it for the type of doping. The levels were measured by tunnelling in Mo and W dichalcogenides on substrates, while these sheets are free, and are themselves uncertain by 0.1 to 0.35 eV. With spin–orbit shifts added, HSE06's one-electron levels missed 21 measured depths by 0.30 eV on average (14% of the gap, against a mark of 10%), mostly by being shallower, and ordered 87% of clearly different pairs rightly. Its charge transition levels missed 12 by 0.29 eV (15%), the screened hybrid's by 0.27 (14%), and both ordered only 55% rightly. HSE06 had the measured type of doping in 24 of 26 cases, and the site, shape or spin in 10 of 14, some of them measured on thicker crystals, and two hosts' ionisation energies missed by 3% on average. Before doubtful measurements were set aside those were 25 of 29, 10 of 15 and, for three hosts, 6%. No formation energy was checked against a measurement. In r²SCAN+rVV10, and mostly in Mo and W dichalcogenides, a cell about twice as large moved formation energies and levels by 0.02 eV on average (under 1% of the mean energy or gap), though a shallow carrier's can move by 0.2. In that functional VASP repeated 49 formation energies to 0.02 eV on average (0.7% of their mean size), and 99 levels to under 0.01 eV (0.3% of the gap). In 59 cases from across this kind, a search with three times the starts found an HSE06 state that was over 0.1 eV lower (4% of a typical gap) at 10 of 195 charges, by up to 0.85 eV, though at none in a Mo or W dichalcogenide.", "definitions": "A defect counts as named while its guests stay near their sites and no other atom leaves its own by most of a bond. Other defects of the same atoms, such as swaps, weren't searched in full. Charge transition levels are thermodynamic, between the lowest shapes and spins found at each charge, and include the weakly screened energy of charging a sheet in vacuum. Of the band gaps, only the screened hybrid's and G₀W₀'s have that energy too, so a level just beyond another method's edge (a negative depth) can be inside a free sheet's gap. The screened hybrid's depths can be a few tenths of an eV too large, as its gap is mostly wider than G₀W₀'s and lacks spin–orbit coupling. A substrate or a dielectric would narrow the gap, and make donors and acceptors shallower. A carrier spreads over the cell if its mean weight on the outer half of the atoms is over 60% of that on all. A charge that is only such a carrier isn't counted, and a method that doesn't hold a charge has no value for its levels. A defect that is positive at mid-gap acts as a donor, and one that is negative as an acceptor, while a neutral one may still be a deep trap. There two charges are given where a level lies within 0.1 eV, and a neutral defect's spread carrier counts as given up. The screening length is 2π times the in-plane polarisability. One-electron levels are Kohn–Sham eigenvalues above that method's valence band, aligned by the far atoms with no charge correction. They're among the ten bands on either side of the last filled one, less those that spread over the cell. Without spin or spin–orbit coupling each holds two electrons. HSE06's solid reservoirs have r²SCAN+rVV10's cells, which are scaled to its own minimum unless they hold layers, chains or molecules. In a limit that is rich in one of the host's elements, the monolayer sets the other's, and no further compound is considered. A method in which the monolayer is unstable against its elements has no such limits. Heights count from the bent sheet, and nearest atoms are in Å from the defect's middle, with z along the normal. Moments are Hirshfeld's. A small v is a vacancy.", "notes": ["Ti_W–v_S(+1) is counted, in r²SCAN+rVV10 and the runs that start from it, with a net spin of 1 μB.", "Ti_W–v_S(+1) has another spin within 0.05 eV in HSE06, so its spin is undecided.", "Ti_W–v_S(0) has another spin within 0.05 eV in HSE06, so its spin is undecided.", "At the charge +2, HSE06 didn't hold a further hole at the defect."], "host_values": {"lattice_constants_Å": {"HSE06": [3.159], "r²SCAN+rVV10": [3.17], "rev-vdW-DF2": [3.173]}, "bonds_in_HSE06_Å": {"W–S": [2.4]}, "band_gap_eV": {"HSE06": 2.36, "screened hybrid": 2.93, "r²SCAN+rVV10": 1.97, "rev-vdW-DF2": 1.86, "r²SCAN+rVV10 with spin–orbit coupling": 1.71, "G₀W₀ from r²SCAN, on HSE06's structure": 2.7}, "valence_band_from_the_vacuum_eV": {"HSE06": -6.11, "screened hybrid": -6.43, "r²SCAN+rVV10": -5.95, "rev-vdW-DF2": -5.93, "r²SCAN+rVV10 with spin–orbit coupling": -5.72}, "static_screening_length_in_r²SCAN+rVV10_Å": 37.7, "formation_energy_eV_per_formula_unit": {"HSE06": -2.74, "r²SCAN+rVV10": -2.55, "rev-vdW-DF2": -2.49}}, "formation_energy_when_neutral_eV": {"from hcp Ti, bcc W and α-S": {"HSE06": 2.54, "r²SCAN+rVV10": 2.41, "rev-vdW-DF2": 2.48}, "on the two limits": "They are lower bounds, since a guest's own compounds with the host's elements may form first, which can raise them by several eV.", "W-rich, with Ti from hcp Ti": {"HSE06": 1.17, "r²SCAN+rVV10": 1.14, "rev-vdW-DF2": 1.23}, "S-rich, with Ti from hcp Ti": {"HSE06": -0.2, "r²SCAN+rVV10": -0.14, "rev-vdW-DF2": -0.01}}, "energy_to_part_it_into_its_two_neutral_defects_eV": {"HSE06": 0.26, "r²SCAN+rVV10": 0.21, "rev-vdW-DF2": 0.17}, "charge_with_the_Fermi_level_at_mid_gap": {"HSE06": "-1", "screened hybrid": "-1", "r²SCAN+rVV10": "-1", "rev-vdW-DF2": "-1"}, "charges_stable_within_the_gap": {"HSE06": [0, -1, -2], "screened hybrid": [1, 0, -1, -2]}, "charge_transition_levels": [{"transition": "(+1/0)", "caution": "Some of these results are doubtful; see the notes after them.", "from_the_vacuum_eV": {"HSE06": -6.21, "screened hybrid": -6.2, "r²SCAN+rVV10": -6.14, "rev-vdW-DF2": -6.16}, "above_the_valence_band_eV": {"HSE06": -0.1, "screened hybrid": 0.23, "r²SCAN+rVV10": -0.19, "rev-vdW-DF2": -0.23}, "below_the_conduction_band_eV": {"HSE06": 2.46, "screened hybrid": 2.7, "r²SCAN+rVV10": 2.16, "rev-vdW-DF2": 2.1}, "notes_on_the_results": {"caution": ["The defect overlaps its images, so this value depends on the cell's size. In r²SCAN+rVV10 it moves by -0.12 eV from Γ to the zone's boundary. At the charge +1, r²SCAN+rVV10 has another shape or spin than HSE06, and rev-vdW-DF2 starts from that."]}}, {"transition": "(0/-1)", "from_the_vacuum_eV": {"HSE06": -5.25, "screened hybrid": -5.27, "r²SCAN+rVV10": -5.22, "rev-vdW-DF2": -5.26, "r²SCAN+rVV10 with spin–orbit coupling": -5.21}, "above_the_valence_band_eV": {"HSE06": 0.87, "screened hybrid": 1.16, "r²SCAN+rVV10": 0.73, "rev-vdW-DF2": 0.67, "r²SCAN+rVV10 with spin–orbit coupling": 0.52}, "below_the_conduction_band_eV": {"HSE06": 1.5, "screened hybrid": 1.77, "r²SCAN+rVV10": 1.24, "rev-vdW-DF2": 1.19, "r²SCAN+rVV10 with spin–orbit coupling": 1.2}}, {"transition": "(-1/-2)", "from_the_vacuum_eV": {"HSE06": -4.16, "screened hybrid": -4.18, "r²SCAN+rVV10": -4.16, "rev-vdW-DF2": -4.25, "r²SCAN+rVV10 with spin–orbit coupling": -4.15}, "above_the_valence_band_eV": {"HSE06": 1.95, "screened hybrid": 2.25, "r²SCAN+rVV10": 1.79, "rev-vdW-DF2": 1.68, "r²SCAN+rVV10 with spin–orbit coupling": 1.57}, "below_the_conduction_band_eV": {"HSE06": 0.41, "screened hybrid": 0.68, "r²SCAN+rVV10": 0.18, "rev-vdW-DF2": 0.18, "r²SCAN+rVV10 with spin–orbit coupling": 0.14}}], "agreement_of_the_methods": "HSE06, r²SCAN+rVV10 and rev-vdW-DF2 agree on the sign of the formation energy from the elements, and span 0.13 eV, or 5% of the largest. HSE06, screened hybrid, r²SCAN+rVV10 and rev-vdW-DF2 agree on its charge at mid-gap. From the vacuum, the 4 functionals' (+1/0) levels span 0.07 eV, or 3% of HSE06's gap. From the vacuum, the 4 functionals' (0/-1) levels span 0.05 eV, or 2% of HSE06's gap. From the vacuum, the 4 functionals' (-1/-2) levels span 0.09 eV, or 4% of HSE06's gap.", "states": [{"charge": 1, "method": "HSE06", "net_spin_μB": 3, "structure": "One Ti lies 0.11 Å along the normal and 0.11 Å sideways from a site of W, with 5 S at 2.36 (×3) and 2.39 (×2) Å and 6 W at 3.08 (×2), 3.18 (×2) and 3.33 (×2) Å. A site of S is empty, and around it W–W is 3.17 Å, against 3.16 Å in the perfect sheet. The two sites are 2.40 Å apart.", "largest_moments_μB": ["W 0.57", "W 0.57", "Ti 0.48", "S 0.17", "W 0.16", "W 0.16", "W 0.06"], "Bader_charges_e": ["Ti +1.67"], "one_electron_levels_in_the_gap_eV": {"HSE06": ["1.42: up, empty, 65% on W, 30% on S, 5% on Ti", "1.87: up, empty, 37% on W, 33% on Ti, 30% on S", "0.52 (×2): down, empty, 56% on W, 33% on S, 10% on Ti", "0.98: down, empty, 49% on W, 35% on S, 16% on Ti", "2.05: down, empty, 67% on W, 29% on S", "2.30: down, empty, 42% on W, 30% on S, 28% on Ti"]}, "charge_correction_eV": 0.77, "nearest_atoms": ["Ti 0.00 -0.97 -0.16", "S -1.57 -1.73 1.47", "S 1.57 -1.73 1.47", "S 1.63 -1.81 -1.64", "S -1.63 -1.81 -1.64", "S 0.00 0.97 -1.53", "W -1.58 1.96 -0.10", "W 1.58 1.96 -0.10", "W 1.58 -3.60 -0.04", "S 3.08 0.97 1.49", "S -3.08 0.97 1.49", "W -1.58 -3.60 -0.04", "S -1.55 3.68 1.52", "S 1.55 3.68 1.52", "W 3.17 -0.86 -0.06", "W -3.18 -0.86 -0.06"], "next_states_found": [{"higher_by_eV": {"HSE06": 0.0}, "net_spin_μB": 1, "structure": "One Ti lies 0.16 Å along the normal and 0.25 Å sideways from a site of W, with 5 S at 2.31, 2.34 (×2) and 2.37 (×2) Å and 6 W at 2.98 (×2), 3.19 (×2) and 3.49 (×2) Å. A site of S is empty, and around it W–W is 3.25 Å, against 3.16 Å in the perfect sheet. The two sites are 2.40 Å apart."}]}, {"charge": 0, "method": "HSE06", "net_spin_μB": 0, "structure": "One Ti lies 0.14 Å along the normal and 0.23 Å sideways from a site of W, with 5 S at 2.29, 2.34 (×2) and 2.37 (×2) Å and 6 W at 3.00 (×2), 3.18 (×2) and 3.45 (×2) Å. A site of S is empty, and around it W–W is 3.28 Å, against 3.16 Å in the perfect sheet. The two sites are 2.40 Å apart.", "Bader_charges_e": ["Ti +1.67"], "one_electron_levels_in_the_gap_eV": {"HSE06": ["0.04: filled, 57% on W, 36% on S, 7% on Ti", "0.14: filled, 62% on W, 32% on S, 6% on Ti", "1.02: empty, 46% on W, 40% on S, 13% on Ti", "1.79: empty, 65% on W, 30% on S, 5% on Ti", "2.26: empty, 36% on W, 33% on Ti, 31% on S"], "r²SCAN+rVV10 with spin–orbit coupling": ["0.40 (×2): empty", "1.16 (×2): empty", "1.50 (×2): empty"]}, "nearest_atoms": ["Ti 0.00 -1.03 -0.19", "S 0.00 0.97 -1.31", "S -1.57 -1.69 1.46", "S 1.57 -1.69 1.46", "S 1.64 -1.80 -1.68", "S -1.64 -1.80 -1.68", "W 1.64 2.01 -0.10", "W -1.64 2.01 -0.11", "W 1.61 -3.56 -0.05", "W -1.61 -3.56 -0.05", "S 3.10 1.03 1.50", "S -3.10 1.03 1.50", "S -1.56 3.74 1.52", "S 1.56 3.74 1.52", "W 3.16 -0.78 -0.08", "W -3.16 -0.78 -0.09"], "next_states_found": [{"higher_by_eV": {"HSE06": 0.0}, "net_spin_μB": 2, "structure": "One Ti lies 0.08 Å along the normal from a site of W, with 5 S at 2.34, 2.38 (×2) and 2.40 (×2) Å and 6 W at 3.15 (×2), 3.18 (×2) and 3.20 (×2) Å. A site of S is empty, and around it W–W is 3.17 Å, against 3.16 Å in the perfect sheet. The two sites are 2.40 Å apart."}]}, {"charge": -1, "method": "HSE06", "net_spin_μB": 1, "structure": "One Ti lies 0.09 Å along the normal and 0.08 Å sideways from a site of W, with 5 S at 2.36 (×3) and 2.38 (×2) Å and 6 W at 3.11 (×2), 3.15 (×2) and 3.24 (×2) Å. A site of S is empty, and around it W–W is 3.13 Å, against 3.16 Å in the perfect sheet. The two sites are 2.40 Å apart.", "largest_moments_μB": ["W 0.25", "W 0.25", "Ti 0.24", "S 0.15"], "Bader_charges_e": ["Ti +1.65"], "one_electron_levels_in_the_gap_eV": {"HSE06": ["0.22 (×2): up, filled, 54% on W, 34% on S, 12% on Ti", "2.00: up, empty, 66% on W, 30% on S", "0.27: down, filled, 59% on W, 32% on S, 9% on Ti", "0.30: down, filled, 54% on W, 36% on S, 10% on Ti", "1.18: down, empty, 50% on W, 35% on S, 15% on Ti", "2.26: down, empty, 70% on W, 26% on S"], "r²SCAN+rVV10 with spin–orbit coupling": ["0.06: filled", "0.09: filled", "0.15: filled", "0.20: filled", "0.52: empty", "1.42: empty", "1.58: empty"]}, "charge_correction_eV": 0.78, "nearest_atoms": ["Ti 0.00 -0.95 -0.14", "S 1.55 -1.74 1.48", "S -1.55 -1.74 1.48", "S 0.00 0.92 -1.57", "S 1.60 -1.83 -1.64", "S -1.60 -1.83 -1.64", "W -1.56 1.89 -0.12", "W 1.56 1.89 -0.12", "S 3.07 0.96 1.49", "S -3.07 0.96 1.49", "S 1.54 3.64 1.50", "S -1.54 3.64 1.50", "W 1.59 -3.62 -0.03", "W -1.59 -3.62 -0.03", "W 3.15 -0.85 -0.07", "W -3.15 -0.85 -0.07"]}, {"charge": -2, "method": "HSE06", "net_spin_μB": 0, "structure": "One Ti lies 0.07 Å along the normal from a site of W, with 5 S at 2.38 (×3) and 2.40 (×2) Å and 6 W at 3.08 (×2), 3.14 (×2) and 3.19 (×2) Å. A site of S is empty, and around it W–W is 2.99 Å, against 3.16 Å in the perfect sheet. The two sites are 2.40 Å apart.", "Bader_charges_e": ["Ti +1.63"], "one_electron_levels_in_the_gap_eV": {"HSE06": ["0.22: filled, 65% on W, 31% on S", "0.38 (×2): filled, 56% on W, 31% on S, 12% on Ti", "0.51: filled, 45% on W, 38% on S, 17% on Ti"], "r²SCAN+rVV10 with spin–orbit coupling": ["0.01 (×2): filled", "0.15 (×2): filled", "0.31 (×2): filled", "0.37 (×2): filled"]}, "charge_correction_eV": 3.18, "nearest_atoms": ["Ti 0.00 -0.89 -0.13", "S 1.53 -1.78 1.48", "S -1.53 -1.78 1.48", "S 0.00 0.88 -1.72", "S 1.58 -1.86 -1.63", "S -1.58 -1.86 -1.63", "W -1.50 1.80 -0.13", "W 1.50 1.80 -0.13", "S 3.04 0.90 1.48", "S -3.04 0.90 1.48", "S -1.52 3.57 1.49", "S 1.52 3.57 1.49", "W 3.14 -0.91 -0.06", "W -3.14 -0.91 -0.06", "W 1.58 -3.66 -0.03", "W -1.58 -3.66 -0.03"]}], "run_times": ["r²SCAN+rVV10 single point in our DFT code (48 atoms): 13 s on 4 vCPUs (AMD EPYC).", "r²SCAN+rVV10 rough relaxations of the search, up to eight in turn, in our DFT code, 18 runs (47 atoms): 51 to 2,462 s each on 4 vCPUs (AMD EPYC, Intel Xeon).", "relaxations with a learned potential, and not DFT (47 atoms): 7 s on one shared H100.", "relaxations with the learned potential PET-MAD, and not DFT (47 atoms): 107 s on 16 vCPUs (AMD EPYC).", "r²SCAN+rVV10 single point in our DFT code, 6 runs (107 to 108 atoms): 21 to 117 s each on 16 vCPUs (AMD EPYC).", "r²SCAN+rVV10 relaxation in our DFT code, 8 runs (107 atoms): 56 to 186 s each on 16 vCPUs (AMD EPYC, Intel Xeon).", "HSE06 single point in our DFT code (108 atoms): 15 s on one H200.", "HSE06 relaxation in our DFT code, 9 runs (107 atoms): 14 to 25 s each on one H200.", "HSE06 relaxation in our DFT code (107 atoms): 635 s on 16 vCPUs (Intel Xeon).", "HSE06 search for a lower electronic state in our DFT code, 4 runs (107 atoms): 28 to 49 s each on one H200.", "r²SCAN+rVV10 search for a lower electronic state in our DFT code, 4 runs (107 atoms): 276 to 369 s each on 16 vCPUs (AMD EPYC).", "screened hybrid single point in our DFT code (108 atoms): 20 s on one H200.", "screened hybrid single point with a search for a lower electronic state in our DFT code, 4 runs (107 atoms): 38 to 81 s each on one H200.", "rev-vdW-DF2 single point in our DFT code (108 atoms): 19 s on 16 vCPUs (AMD EPYC).", "rev-vdW-DF2 relaxation with a search for a lower electronic state in our DFT code, 4 runs (107 atoms): 71 to 192 s each on 16 vCPUs (AMD EPYC).", "r²SCAN+rVV10 spin–orbit single point in our DFT code (108 atoms): 9 s on one H200.", "r²SCAN+rVV10 spin–orbit single point with a search for a lower electronic state in our DFT code, 4 runs (107 atoms): 15 to 36 s each on one H200.", "HSE06 search for a lower electronic state in our DFT code (107 atoms): 1,992 s on 32 vCPUs (Intel Xeon)."]}